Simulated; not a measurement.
{"formula": "Sr3SnBi3", "space_group": "Pnma", "property": "relaxed structure and formation energy", "method": {"name": "r²SCAN+rVV10", "program": "our DFT code"}, "notes": ["A learned potential took the relaxation's first steps, and DFT finished it. No distortion of lower symmetry was looked for, except any that an order of spins or orbitals brings, so the crystal may be unstable against one.", "The values with spin–orbit coupling rest on a further run, with no atom moved. All the others leave it out. In our tests on six compounds, our DFT code and VASP differed by 0.01 eV per atom on average in the coupling's effect on the formation energy.", "The hull is built from a list of measured and predicted phases of these elements, in the same method. Most of those were relaxed by a learned potential and then loosely by DFT, which in a few left the potential's cell as it was.", "Without spin–orbit coupling, which lowers free atoms of Tl, Pb, Bi and Po, the cohesive energy is too high.", "The states at the Fermi level are averaged over about 0.1 eV.", "A label such as Sr1 counts that element's sites, in the structure's order.", "The formation energy is relative to fcc Sr (ferromagnetic in r²SCAN+rVV10, unlike the real metal; the moments lower that metal by about 8 meV per Sr atom), grey Sn and rhombohedral Bi.", "Our list of phases has no other structure of this formula, so none was compared."], "values": {"formation_energy_eV_per_atom": -0.846, "energy_above_hull_meV_per_atom": 31, "cohesive_energy_eV_per_atom": 3.27, "band_gap_eV": 0.0, "states_at_fermi_level_per_eV_per_atom": 0.11, "unenhanced_sommerfeld_coefficient_mJ_per_K2_per_mol_of_atoms": 0.26, "density_g_per_cm3": 6.5, "volume_Å3_per_atom": 36.82, "magnetic_order": "none", "formation_energy_with_spin_orbit_eV_per_atom": -0.831, "band_gap_with_spin_orbit_eV": 0.0, "states_at_fermi_level_with_spin_orbit_per_eV_per_atom": 0.12, "dimensions_of_bonding": 3, "is_polar": false, "nearest_neighbours_Å": {"Sn–Bi": 2.97, "Sr–Bi": 3.39}, "neighbours": {"Sr1": "6 Bi at 3.39 to 3.58 Å and 2 Sr at 3.88 and 4.03 Å", "Sr2": "6 Bi at 3.40 to 3.90 Å, 2 Sn at 3.59 Å and 2 Sr at 3.88 and 4.03 Å", "Sr3": "6 Bi at 3.47 to 3.62 Å and 1 Sn at 3.81 Å [2 more Sn at 4.13 Å]", "Sn": "4 Bi (2 at 2.97, 1 at 2.99 and 1 at 3.01 Å) and 3 Sr (2 at 3.59 and 1 at 3.81 Å) [4 more Sr at 4.13 to 4.21 Å]", "Bi1": "2 Sn at 2.97 Å (123° apart) and 6 Sr at 3.44 to 3.90 Å", "Bi2 and Bi3": "1 Sn at 2.99 to 3.01 Å and 6 Sr at 3.39 to 3.63 Å"}, "lowest_mixture_of_other_formulas": [{"formula": "Sr2Bi3", "space_group": "Pnna", "share_of_atoms": 0.426, "formation_energy_eV_per_atom": -0.855, "structure_is_from": "the Materials Project"}, {"formula": "Sr11Bi10", "space_group": "I4/mmm", "share_of_atoms": 0.288, "formation_energy_eV_per_atom": -1.06, "structure_is_from": "the Materials Project"}, {"formula": "Sr3Sn4Bi", "space_group": "I4/mcm", "share_of_atoms": 0.286, "formation_energy_eV_per_atom": -0.726, "structure_is_from": "the Materials Project"}], "energy_above_that_mixture_meV_per_atom": 31}, "structure": {"cell": {"a": 13.41, "b": 5.212, "c": 14.752}, "sites": [["Sr", "4c", 0.0546, 0.25, 0.1113], ["Sr", "4c", 0.282, 0.25, 0.274], ["Sr", "4c", 0.3527, 0.25, 0.9881], ["Sn", "4c", 0.0584, 0.25, 0.6897], ["Bi", "4c", 0.0392, 0.25, 0.3492], ["Bi", "4c", 0.1134, 0.25, 0.8875], ["Bi", "4c", 0.2619, 0.25, 0.6074]], "relaxed_in": "r²SCAN+rVV10", "before_relaxation": {"source": "a calculated one from the Alexandria database", "space_group": "Pnma", "cell": {"a": 13.567, "b": 5.287, "c": 14.884}, "sites": [["Sr", "4c", 0.0522, 0.25, 0.1116], ["Sr", "4c", 0.2818, 0.25, 0.2732], ["Sr", "4c", 0.353, 0.25, 0.9885], ["Sn", "4c", 0.0597, 0.25, 0.6881], ["Bi", "4c", 0.038, 0.25, 0.3486], ["Bi", "4c", 0.1154, 0.25, 0.8875], ["Bi", "4c", 0.2637, 0.25, 0.6048]]}}, "notes_on_the_results": {"notes": ["No moments survive from a start with parallel spins."], "on_the_method": {"known_error": "On compounds with a large volume per atom in our tests, it missed measured formation enthalpies by 0.06 eV per atom and volumes by 1.7% on average. Its competing phases and elements may have used any of our builds. Put on one zero, their energies agreed within 0.13 meV per atom in nine of ten, but about one magnetic run in fifty ended in another state."}}, "run_times": {"relaxation_and_ground_state": ["The learned potential PET-MAD, first guess at the structure, which DFT may not use (28 atoms): 12 s on 4 vCPUs (AMD EPYC).", "Our DFT code, r²SCAN+rVV10 single point, 3 runs (28 atoms): from 8 s (40 k-points, light settings) to 44 s (40 k-points, spin-polarised, light settings) on 16 vCPUs, summing to 86 s.", "Our DFT code, r²SCAN+rVV10 relaxation, 2 runs (28 atoms): 38 s (96 k-points, 6 steps) and 78 s (40 k-points, 7 steps) on 16 vCPUs.", "Our DFT code, r²SCAN+rVV10 single point with band energies (28 atoms, 60 k-points, bands at 77 k-points): 2.0 min on 16 vCPUs (Intel Xeon).", "Our DFT code, r²SCAN+rVV10 single point with density of states (28 atoms, 24 k-points, 192-point k-mesh for the density of states): 70 s on 16 vCPUs (Intel Xeon).", "Our DFT code, r²SCAN+rVV10+SOC single point with density of states (28 atoms, 24 k-points, 192-point k-mesh for the density of states): 4.3 min on 16 vCPUs (Intel Xeon).", "Together these used 2.9 vCPU-hours."]}}